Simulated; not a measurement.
{"material": "amorphous SiO₂/largely crystalline HfO₂ with an oxide layer of 75% Nd and 25% In", "family": "dipole layers between amorphous silica and largely crystalline hafnia", "design": {"dopant": "In", "codopant": "Nd", "share": 75}, "added_cations_1e14_per_cm2": {"In": 1.81, "Nd": 5.44}, "method": "Learned potentials made this structure. NEP89 quenched the two films, and PET-MAD relaxed them, and then, with every mass set to 25 u, melted the middle of the stack at 5000 K, held it at 3200 K for 4.5 ps, cooled it to 1400 K in 9 ps and then to 100 K, and relaxed it. r²SCAN in our DFT code at 500 eV (PAW, Γ point, dipole correction) then relaxed it for up to 12 steps, towards 0.12 eV/Å. Atoms tagged 0 stayed where the potentials put them, and those tagged 2 moved as one body. The undoped stacks' and crystalline oxides' values were calculated beforehand in our DFT code, with the same PAW files. A threshold shift is the vacuum step of a blank, which is the same stack with a layer of HfO₂, less this stack's. The learned potential is poor for open 4f shells, so it melted La in place of Nd, and only the DFT relaxation tells the two apart. There Nd is trivalent, with its 4f electrons held in the core, so their levels are left out of the gap.", "check_against_measurements": "This method missed its check: for six elements, differences between mean shifts were 0.32 V off, where 0.25 was allowed and predicting no change gives 0.44. That supports a large change's direction, and not its size. The other quantities are unchecked. No measured shift was compared for In. No measured shift was compared for Nd.", "limits": "There is no silicon channel, gate metal or fixed charge, and the layer was put at the interface by hand. The potentials have no explicit long-range electrostatics. PET-MAD's energies favour large dipoles more than r²SCAN's do, so it probably exaggerates differences between layers. The slab's free faces can set its gap. The melt's height is fixed by an assumed volume for each oxide, which the added thickness mostly repeats.", "note": "This is one small glass. Its step scatters from glass to glass by 0.6 to 1.2 V, depending on the layer, so only the mean of many is a prediction. A state's shares are as our DFT code divides it among the atoms, and another division would give other shares.", "caution": "Some of these results are doubtful; see the notes after them.", "zero_of_the_shifts": "The blank only adds HfO₂ to HfO₂, which should shift nothing, yet its vacuum step lies 0.26 ± 0.05 V from that of the stack with no layer, for an unknown cause. So the zero of these shifts is unsure by about that much, and those from the blank were mostly more negative than the measured ones.", "threshold_shift_of_all_cells_V": {"mean": -0.506, "standard_error": 0.07, "cells": 128, "mean_from_the_stack_with_no_layer": -0.242}, "r2SCAN": {"vacuum_step_hafnia_less_silica_eV": -0.719, "slab_gap_eV": 3.986, "highest_filled_state_shares": {"Si": 0.0, "O": 0.95, "Hf": 0.04, "Nd": 0.0, "In": 0.01}, "lowest_empty_state_shares": {"Si": 0.03, "O": 0.58, "Hf": 0.11, "Nd": 0.1, "In": 0.18}, "threshold_shift_V": -0.654, "largest_force_left_eV_per_angstrom": 0.113, "dopants": {"In": {"effective_coordination_number": 4.87, "oxygen_bond_angstrom": 2.122, "share_of_its_oxygens_on_Si": 0.45, "share_of_its_oxygens_on_Hf": 0.55}, "Nd": {"effective_coordination_number": 5.57, "oxygen_bond_angstrom": 2.393, "share_of_its_oxygens_on_Si": 0.52, "share_of_its_oxygens_on_Hf": 0.58}}, "Si_O_Si_bridges": 39, "oxygens_on_one_Si": 18, "O_O_bonds": 0}, "structure_from_the_learned_potentials": {"cell_angstrom": [10.5, 10.5, 29.0], "elements": "Si Si Si O Si O Si O O O O Si Si Si Si O O Si O Si Si O O Si O Si O O Si O O Si O Si O Si Si O Si Si Si O O O O O O O O Si O O O O Si O O O O O O O O O O O O O O O O O O Hf Hf O O O O O O O O O Hf O O O O O O O O Hf O O O Hf O Hf O O Hf O Hf Hf Hf O O O Hf O O Hf Hf O O Hf O O Hf Hf O O O Hf Hf O O Hf Hf O Hf O O O O Hf Hf O O Hf O O O Nd Nd In Nd O O O O O O O O O Nd Nd O O In Nd", "tags": "10111100011101110101110110100110100001000111000001010100100100000101011121111211211122212221211122121122112222222211222211212111121121211212122111111111111111111111", "positions_angstrom": [[3.598, 10.045, 13.995], [4.583, 10.281, 6.022], [4.583, 6.141, 10.423], [1.107, 8.339, 12.245], [7.175, 3.88, 15.198], [8.242, 3.768, 10.0], [7.96, 3.932, 8.407], [3.571, 0.845, 5.264], [2.392, 4.998, 7.526], [1.634, 1.972, 12.131], [5.802, 6.898, 9.582], [9.096, 0.76, 12.877], [2.43, 1.911, 5.78], [4.19, 0.527, 11.158], [4.355, 3.174, 10.246], [3.199, 0.66, 9.836], [4.439, 0.126, 7.624], [1.556, 3.326, 11.283], [9.932, 1.533, 7.28], [9.253, 2.607, 10.556], [0.093, 8.946, 11.223], [4.6, 6.653, 11.95], [4.771, 2.489, 8.802], [1.104, 6.188, 16.042], [5.088, 4.593, 10.439], [3.667, 1.329, 8.426], [3.192, 6.408, 9.628], [2.744, 3.464, 5.352], [8.448, 7.494, 6.578], [0.156, 6.536, 14.771], [5.459, 10.093, 10.862], [3.612, 7.319, 6.309], [1.568, 4.522, 12.403], [7.721, 10.218, 5.84], [0.664, 5.128, 5.66], [2.115, 6.365, 8.357], [6.062, 6.389, 8.047], [8.972, 2.18, 12.081], [2.249, 4.91, 5.901], [8.604, 1.15, 8.134], [9.87, 1.815, 5.676], [2.771, 3.519, 10.216], [0.62, 9.087, 9.651], [7.693, 2.344, 15.223], [9.361, 3.34, 5.339], [0.924, 1.578, 5.211], [7.606, 2.42, 7.949], [9.434, 7.773, 7.856], [8.337, 8.736, 5.538], [10.268, 7.748, 9.196], [4.711, 6.505, 7.187], [4.681, 2.092, 11.415], [7.852, 10.403, 7.453], [9.398, 7.811, 10.615], [9.651, 4.77, 6.082], [9.295, 4.494, 7.655], [0.689, 6.436, 9.083], [6.132, 10.405, 5.495], [3.072, 6.178, 5.252], [5.826, 4.045, 16.124], [4.128, 8.732, 5.722], [7.008, 7.414, 7.272], [8.808, 6.131, 5.748], [6.715, 4.896, 8.037], [2.352, 7.602, 7.318], [8.218, 6.902, 17.748], [8.712, 0.802, 5.097], [3.959, 8.462, 14.164], [2.51, 1.845, 7.408], [8.995, 1.191, 9.701], [7.63, 0.132, 13.189], [0.208, 3.251, 10.358], [8.551, 1.657, 23.83], [4.368, 6.959, 19.402], [8.901, 10.391, 19.776], [10.066, 0.977, 14.128], [7.396, 1.189, 19.246], [8.52, 3.408, 21.875], [8.213, 9.726, 15.956], [4.813, 0.399, 14.666], [0.866, 8.643, 23.903], [5.031, 8.42, 17.895], [4.271, 5.028, 20.214], [9.832, 8.571, 20.222], [4.675, 5.145, 22.36], [8.554, 8.649, 23.839], [8.518, 10.396, 21.883], [0.294, 6.234, 17.437], [5.795, 3.398, 22.063], [3.305, 1.65, 23.842], [8.524, 6.907, 21.874], [3.54, 2.713, 15.11], [0.55, 6.902, 22.074], [3.621, 3.123, 19.718], [9.636, 5.496, 20.13], [9.406, 2.992, 18.118], [3.306, 8.64, 23.83], [7.264, 6.898, 23.456], [1.674, 4.133, 19.114], [9.931, 5.153, 22.361], [10.402, 0.189, 18.449], [2.26, 7.301, 15.966], [7.259, 3.403, 23.456], [3.272, 6.879, 21.882], [0.891, 5.916, 19.24], [5.504, 10.301, 18.869], [9.931, 8.648, 22.373], [3.265, 10.402, 21.885], [3.266, 3.39, 21.876], [3.304, 5.136, 23.836], [9.931, 1.651, 22.368], [0.864, 1.651, 23.898], [0.861, 5.151, 23.894], [7.262, 10.4, 23.464], [5.79, 6.207, 13.669], [1.766, 4.707, 15.818], [0.543, 3.401, 22.077], [2.015, 10.396, 23.473], [6.115, 8.646, 23.887], [0.544, 10.398, 22.09], [8.141, 3.008, 19.638], [8.166, 7.254, 19.693], [6.11, 5.149, 23.885], [2.309, 7.31, 19.274], [8.551, 5.157, 23.827], [3.791, 4.362, 16.168], [3.652, 1.148, 16.482], [1.318, 1.848, 16.821], [7.327, 9.133, 19.41], [2.014, 6.893, 23.467], [0.74, 2.305, 18.673], [3.453, 0.019, 18.164], [4.674, 1.65, 22.366], [2.113, 1.685, 19.936], [6.112, 1.656, 23.889], [4.811, 1.558, 20.163], [4.51, 8.837, 20.265], [4.682, 8.644, 22.363], [6.635, 5.573, 17.472], [5.79, 10.4, 22.079], [6.372, 6.504, 19.445], [2.015, 3.397, 23.465], [5.796, 6.895, 22.065], [3.76, 2.918, 17.713], [9.787, 1.737, 20.331], [2.199, 6.65, 13.264], [9.509, 1.067, 16.388], [6.74, 0.428, 15.139], [7.185, 8.904, 11.444], [9.636, 10.107, 11.807], [4.468, 5.865, 17.545], [6.798, 4.522, 13.739], [6.205, 6.867, 15.602], [4.05, 5.656, 14.558], [8.112, 4.941, 15.997], [7.231, 7.537, 13.207], [5.64, 0.677, 17.053], [3.403, 10.406, 12.434], [2.132, 9.789, 19.825], [8.559, 7.438, 15.414], [6.842, 4.071, 18.726], [2.456, 0.126, 15.009], [4.268, 7.697, 16.15], [1.429, 2.592, 14.233]]}, "structure_after_r2SCAN": {"cell_angstrom": [10.5, 10.5, 29.0], "elements": "Si Si Si O Si O Si O O O O Si Si Si Si O O Si O Si Si O O Si O Si O O Si O O Si O Si O Si Si O Si Si Si O O O O O O O O Si O O O O Si O O O O O O O O O O O O O O O O O O Hf Hf O O O O O O O O O Hf O O O O O O O O Hf O O O Hf O Hf O O Hf O Hf Hf Hf O O O Hf O O Hf Hf O O Hf O O Hf Hf O O O Hf Hf O O Hf Hf O Hf O O O O Hf Hf O O Hf O O O Nd Nd In Nd O O O O O O O O O Nd Nd O O In Nd", "tags": "10111100011101110101110110100110100001000111000001010100100100000101011121111211211122212221211122121122112222222211222211212111121121211212122111111111111111111111", "positions_angstrom": [[3.322, 9.918, 13.912], [4.583, 10.281, 6.022], [4.55, 6.102, 10.424], [0.96, 8.3, 12.302], [6.916, 3.748, 15.208], [8.212, 3.764, 10.001], [7.96, 3.932, 8.407], [3.571, 0.845, 5.264], [2.392, 4.998, 7.526], [1.515, 1.84, 12.106], [5.782, 6.858, 9.594], [8.887, 0.728, 12.884], [2.43, 1.911, 5.78], [4.185, 0.44, 11.127], [4.332, 3.122, 10.273], [3.199, 0.626, 9.809], [4.439, 0.126, 7.624], [1.502, 3.228, 11.32], [9.932, 1.533, 7.28], [9.2, 2.585, 10.564], [-0.03, 8.918, 11.272], [4.491, 6.609, 11.945], [4.771, 2.489, 8.802], [0.767, 5.994, 15.932], [5.047, 4.553, 10.468], [3.667, 1.329, 8.426], [3.177, 6.38, 9.616], [2.744, 3.464, 5.352], [8.448, 7.494, 6.578], [-0.173, 6.376, 14.668], [5.433, 9.981, 10.848], [3.612, 7.319, 6.309], [1.486, 4.391, 12.472], [7.721, 10.218, 5.84], [0.664, 5.128, 5.66], [2.115, 6.365, 8.357], [6.062, 6.389, 8.047], [8.83, 2.136, 12.068], [2.249, 4.91, 5.901], [8.604, 1.15, 8.134], [9.87, 1.815, 5.676], [2.741, 3.446, 10.278], [0.529, 9.09, 9.716], [7.432, 2.208, 15.264], [9.361, 3.34, 5.339], [0.924, 1.578, 5.211], [7.606, 2.42, 7.949], [9.434, 7.773, 7.856], [8.337, 8.736, 5.538], [10.224, 7.74, 9.223], [4.711, 6.505, 7.187], [4.684, 2.004, 11.402], [7.852, 10.403, 7.453], [9.302, 7.768, 10.615], [9.651, 4.77, 6.082], [9.295, 4.494, 7.655], [0.685, 6.456, 9.086], [6.132, 10.405, 5.495], [3.072, 6.178, 5.252], [5.542, 3.925, 16.099], [4.128, 8.732, 5.722], [7.008, 7.414, 7.272], [8.808, 6.131, 5.748], [6.715, 4.896, 8.037], [2.352, 7.602, 7.318], [7.905, 6.796, 17.729], [8.712, 0.802, 5.097], [3.561, 8.314, 14.089], [2.51, 1.845, 7.408], [8.99, 1.176, 9.697], [7.424, 0.087, 13.191], [0.153, 3.232, 10.39], [8.182, 1.523, 23.763], [3.983, 6.834, 19.321], [8.563, 10.271, 19.706], [9.843, 0.953, 14.143], [7.071, 1.08, 19.2], [8.152, 3.273, 21.808], [7.981, 9.579, 15.94], [4.554, 0.117, 14.727], [0.497, 8.509, 23.836], [4.669, 8.294, 17.829], [3.917, 4.905, 20.143], [9.474, 8.449, 20.16], [4.306, 5.011, 22.292], [8.185, 8.515, 23.772], [8.149, 10.262, 21.816], [-0.037, 6.054, 17.326], [5.426, 3.264, 21.996], [2.936, 1.515, 23.774], [8.155, 6.773, 21.807], [3.324, 2.562, 15.052], [0.182, 6.767, 22.007], [3.274, 3.0, 19.651], [9.274, 5.335, 20.054], [9.084, 2.801, 18.008], [2.938, 8.506, 23.763], [6.896, 6.764, 23.389], [1.322, 4.008, 19.05], [9.562, 5.019, 22.294], [10.108, 0.052, 18.399], [1.946, 7.092, 15.841], [6.89, 3.268, 23.389], [2.903, 6.744, 21.814], [0.517, 5.78, 19.152], [5.159, 10.179, 18.845], [9.562, 8.514, 22.305], [2.896, 10.268, 21.818], [2.897, 3.255, 21.809], [2.936, 5.002, 23.769], [9.563, 1.516, 22.301], [0.495, 1.517, 23.831], [0.493, 5.017, 23.826], [6.894, 10.266, 23.397], [5.596, 6.065, 13.647], [1.468, 4.532, 15.681], [0.174, 3.266, 22.01], [1.647, 10.262, 23.406], [5.747, 8.512, 23.82], [0.175, 10.264, 22.023], [7.838, 2.896, 19.55], [7.788, 7.142, 19.659], [5.741, 5.015, 23.818], [1.916, 7.196, 19.204], [8.183, 5.023, 23.759], [3.512, 4.221, 16.094], [3.35, 0.998, 16.434], [0.986, 1.716, 16.721], [6.96, 9.023, 19.384], [1.646, 6.758, 23.399], [0.426, 2.153, 18.597], [3.092, -0.122, 18.097], [4.305, 1.516, 22.298], [1.782, 1.545, 19.869], [5.743, 1.521, 23.822], [4.457, 1.424, 20.097], [4.116, 8.712, 20.193], [4.314, 8.51, 22.296], [6.308, 5.481, 17.437], [5.421, 10.265, 22.012], [6.0, 6.405, 19.376], [1.646, 3.262, 23.397], [5.428, 6.761, 21.998], [3.418, 2.794, 17.648], [9.465, 1.607, 20.258], [1.953, 6.532, 13.312], [9.244, 0.943, 16.353], [6.484, 0.283, 15.174], [7.148, 8.834, 11.565], [9.433, 10.026, 11.852], [4.124, 5.74, 17.478], [6.561, 4.358, 13.73], [5.929, 6.764, 15.575], [3.824, 5.551, 14.507], [7.825, 4.839, 16.0], [7.072, 7.402, 13.269], [5.328, 0.583, 17.054], [3.335, 10.325, 12.359], [1.801, 9.658, 19.766], [8.279, 7.291, 15.438], [6.536, 3.97, 18.681], [2.161, 0.082, 14.849], [3.958, 7.565, 16.062], [1.223, 2.448, 14.208]]}, "notes_on_the_results": {"known_limit": "Where our DFT code holds a lanthanide's 4f shell in the core, it uses pslibrary's PAW files with an added f projector. That projector was set by agreement with VASP, so a repeat in VASP isn't wholly independent. "}, "run_times": ["melt and quench of 2 cells with the learned potential PET-MAD, 64 runs (164 atoms): 2,383 to 6,488 s each on 4 vCPUs (AMD EPYC, Intel Xeon).", "r²SCAN relaxation in our DFT code, 128 runs (164 atoms): 178 to 1,226 s each on 16 vCPUs (AMD EPYC, Intel Xeon).", "HSE06 single point in our DFT code, 4 runs (164 atoms): 500 to 1,017 s each on 16 vCPUs (AMD EPYC, Intel Xeon)."]}